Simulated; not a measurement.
{"formula": "SrCuNpO5", "space_group": "P-1", "property": "effective masses", "method": {"name": "r²SCAN without spin–orbit coupling or phonons, as the bare bands' conductivity masses, averaged over each edge's carriers at 300 K", "program": "The DFT code and BoltzTraP2 26.3.1"}, "notes": ["A carrier's mass is the harmonic mean over directions.", "The distance to the next band is the least at one k-point, among the states within 0.1 eV of the edge.", "A density-of-states mass is that of one band with both spins which would hold as many carriers.", "The moments are held in their order, which a real crystal may have lost at 300 K. Another order, even of nearly the same energy, can halve or double a heavy mass.", "Values are capped at 50 mₑ. A heavier mass is only rough, and the interpolation's noise can make it far too light.", "In reality an actinide's 5f bands are much changed by spin–orbit coupling and by correlation, which are left out, so the figures for any edge that is made of them are only a rough guide.", "Coordinates of k are in the reciprocal axes of the conventional cell.", "The remaining notes are on the crystal's structure and ground state.", "A partly filled 5f shell has several states in r²SCAN, and a calculation can end in one that is up to 0.1 eV per atom above the lowest, with another gap and another ranking of the magnetic orders. An order of the 5f electrons can distort a crystal far more here than it really does: in our tests it strained a cubic one by 3.5%.", "The ground state's moments on neptunium are the spins alone, without the orbital moments that spin–orbit coupling brings. The real moments on neptunium, and their order, may be quite different, or they may vanish.", "r²SCAN puts the filled 5f levels of neptunium too high and the empty ones too low, so the real gap may be much wider than r²SCAN's, as it was by 1.5 to 2 eV in our tests of three dioxides.", "r²SCAN can choose the wrong magnetic order, or give one to a crystal that really has none."], "caution": "Some of these results are doubtful; see the notes after them.", "values": {"electron_mass_mₑ": 3.5, "electron_masses_by_direction_mₑ": {"at 17° from [01−1]": 1.7, "at 4° from [011]": 3.7, "normal to the bc plane": "over 50"}, "electron_density_of_states_mass_mₑ": 3.5, "effective_density_of_conduction_states_at_300_K_per_cm3": 1.6e+20, "conduction_bottom_at": "zone-boundary point k = (0.5, −0.5, 0)", "distance_to_the_next_conduction_band_of_its_spin_eV": 0.24, "distance_to_the_conduction_bottom_of_the_other_spin_eV": 1.28, "hole_mass_mₑ": "over 50", "hole_masses_by_direction_mₑ": {"at 2° from c": "over 50", "at 17° from the normal to the ac plane": "over 50", "at 8° from the normal to the bc plane": "over 50"}, "hole_density_of_states_mass_mₑ": 25, "effective_density_of_valence_states_at_300_K_per_cm3": 3e+21, "valence_top_at": "zone-boundary point k = (0.5, −0.5, 0)", "distance_to_the_next_valence_band_of_its_spin_eV": 0.17, "distance_to_the_valence_top_of_the_other_spin_eV": 0.32}, "structure": {"cell": {"a": 5.815, "b": 6.238, "c": 7.761, "alpha": 109.72, "beta": 94.61, "gamma": 111.81}, "sites": [["Sr", "2i", 0.3552, 0.6913, 0.1889], ["Cu", "2i", 0.2381, 0.6362, 0.6736], ["Np", "1a", 0, 0, 0], ["Np", "1b", 0, 0, 0.5], ["O", "2i", 0.0774, 0.6802, 0.8747], ["O", "2i", 0.1434, 0.9846, 0.2642], ["O", "2i", 0.2624, 0.8727, 0.5779], ["O", "2i", 0.2851, 0.3525, 0.6428], ["O", "2i", 0.3283, 0.2344, 0.0149]], "relaxed_in": "r²SCAN", "starting_structure": "a calculated one from the Alexandria database"}, "ground_state": {"method": "r²SCAN", "program": "dft", "energy_above_hull_meV_per_atom": 98, "magnetic_order": "ferrimagnetic"}, "notes_on_the_results": {"notes": ["Electrons, whose edge lies at the zone-boundary point k = (0.5, −0.5, 0): 1.73 mₑ at 17° from [01−1], 3.66 at 4° from [011] and 73 normal to the bc plane, with a harmonic mean of 3.47. Their density-of-states mass, that of one band with both spins which would hold as many carriers as all their valleys do, is 3.50 mₑ. At the edge's own wavevector, the next band of its spin lies 0.44 eV higher. Among the states within 0.1 eV of the edge, that vertical distance falls to about 0.24 eV. The other spin's edge lies about 1.28 eV higher.", "Holes, whose edge lies at the zone-boundary point k = (0.5, −0.5, 0): 200 mₑ at 2° from c, 1200 at 17° from the normal to the ac plane and 4600 at 8° from the normal to the bc plane, with a harmonic mean of 500. Their density-of-states mass, that of one band with both spins which would hold as many carriers as all their valleys do, is 24.5 mₑ. At the edge's own wavevector, the next band of its spin lies 0.19 eV lower. Among the states within 0.1 eV of the edge, that vertical distance falls to about 0.17 eV. The other spin's edge lies about 0.32 eV lower.", "HSE06 puts the conduction bottom at zone-boundary point k = (0, 0.5, 0), so the electrons' masses may differ from these.", "HSE06 puts the valence top at Γ, so the holes' masses may differ from these.", "The gap of these bands, 0.64 eV, is well under HSE06's, 2.74, so their edges may be other states than the real ones, or have other shapes.", "The remaining notes are on the crystal's structure and ground state.", "The crystal's relaxation moved far from the starting structure.", "The crystal's relaxation began in space group C2/c with 16 atoms in the primitive cell, and didn't keep that symmetry.", "Against the structure on which the magnetic orders were first compared, the lowest one's relaxation strains the crystal by up to 9.0% and shifts atoms by up to 0.58 Å."], "on_the_method": {"known_error": "We have no test on magnets or on bands as narrow as its electrons' and holes', whose masses depend strongly on the functional, and whose real carriers often hop as small polarons."}}, "run_times": {"this_property": ["r²SCAN single point with band energies, 6 runs (16 atoms, 192 k-points, spin-polarised): from 72 s (bands at 1 k-point) to 2.4 min (bands at 320 k-points) on 16 vCPUs (Intel Xeon), summing to 12 min.", "BoltzTraP2, band interpolation and Boltzmann transport (16 atoms, 8 bands, 471 irreducible k-points): 9 s on 4 vCPUs (Intel Xeon).", "Together these used 3.1 vCPU-hours."]}}